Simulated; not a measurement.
{"formula": "Pd2CuGa", "space_group": "P4/mmm", "property": "relaxed structure and formation energy", "method": {"name": "r²SCAN", "program": "dft", "known_error": "On alloys and other crystals with few anions or none in our tests, it missed measured formation enthalpies by 0.05 eV per atom and volumes by 1.5% on average. Its competing phases and elements may have used any of our builds. Put on one zero, their energies agreed within 0.13 meV per atom in nine of ten, but about one magnetic run in fifty ended in another state."}, "notes": ["A learned potential took the relaxation's first steps, and DFT finished it. No distortion of lower symmetry was looked for, except any that an order of spins or orbitals brings, so the crystal may be unstable against one.", "The hull is built from a list of measured and predicted phases of these elements, in the same method. Most of those were relaxed by a learned potential and then loosely by DFT, which in a few left the potential's cell as it was.", "In our tests the cohesive energies of 22 transition metals missed by 0.4 eV per atom on average, and a compound carries its elements' errors in proportion.", "The states at the Fermi level are averaged over about 0.1 eV.", "The formation energy is relative to fcc Pd (ferromagnetic in r²SCAN, unlike the real metal; the moments lower that metal by about 10 meV per Pd atom), fcc Cu and α-Ga."], "structure": {"cell": {"a": 3.98, "c": 3.472}, "sites": [["Pd", "2e", 0, 0.5, 0.5], ["Cu", "1a", 0, 0, 0], ["Ga", "1c", 0.5, 0.5, 0]], "relaxed_in": "r²SCAN", "before_relaxation": {"source": "a calculated one from the Alexandria database", "space_group": "P4/mmm", "cell": {"a": 4.031, "c": 3.51}, "sites": [["Pd", "2e", 0, 0.5, 0.5], ["Cu", "1a", 0, 0, 0], ["Ga", "1c", 0.5, 0.5, 0]]}}, "values": {"formation_energy_eV_per_atom": -0.479, "energy_above_hull_meV_per_atom": 17, "cohesive_energy_eV_per_atom": 4.21, "band_gap_eV": 0.0, "states_at_fermi_level_per_eV_per_atom": 0.18, "unenhanced_sommerfeld_coefficient_mJ_per_K2_per_mol_of_atoms": 0.43, "density_g_per_cm3": 10.45, "volume_Å3_per_atom": 13.75, "magnetic_order": "none", "dimensions_of_bonding": 3, "is_polar": false, "nearest_neighbours_Å": {"Pd–Cu": 2.64, "Pd–Ga": 2.64}, "neighbours": {"Pd": "4 Cu at 2.64 Å, 4 Ga at 2.64 Å and 4 Pd at 2.81 Å [cuboctahedron]", "Cu": "8 Pd at 2.64 Å and 4 Ga at 2.81 Å [cuboctahedron]", "Ga": "8 Pd at 2.64 Å and 4 Cu at 2.81 Å [cuboctahedron]"}, "shortest_distances_of_other_pairs_Å": {"Cu–Cu": 3.47, "Ga–Ga": 3.47}, "lowest_mixture_of_other_formulas": [{"formula": "Pd2Ga", "space_group": "Pnma", "share_of_atoms": 0.75, "formation_energy_eV_per_atom": -0.645, "structure_is_from": "the Materials Project"}, {"formula": "Cu", "share_of_atoms": 0.25}], "energy_above_that_mixture_meV_per_atom": 5}, "notes_on_the_results": {"notes": ["The crystal lies 17 meV per atom above another structure of this formula, one from OQMD in space group I4/mmm. That structure has a formation energy of −0.495 eV per atom and 13.7 Å³ per atom, and is listed with 4 atoms in its primitive cell. On its own mesh of k-points, that structure's gap is zero in r²SCAN.", "The relaxed crystal is itself among the listed phases, one built by analogy with a form of Pt₂CuGa.", "No lower state came from starting with parallel spins.", "Its electrons could fill whole bands, but these overlap the next by at least 1.50 eV."]}, "run_times": {"relaxation_and_ground_state": ["The learned potential PET-MAD, first guess at the structure, which DFT may not use (4 atoms): 12 s on 4 vCPUs (AMD EPYC).", "r²SCAN single point, 4 runs (4 atoms): from 7 s (160 k-points, spin-polarised) to 7 s (588 k-points, spin-polarised, light settings) on 4 vCPUs (AMD EPYC), summing to 28 s.", "r²SCAN relaxation (4 atoms, 686 k-points, 6 steps): 12 s on 4 vCPUs (AMD EPYC).", "r²SCAN relaxation (4 atoms, 3,744 k-points, 4 steps): 12 s on 16 vCPUs (AMD EPYC).", "r²SCAN single point with band energies (4 atoms, 768 k-points, bands at 354 k-points): 11 s on 4 vCPUs (AMD EPYC).", "Together these used 7.4 vCPU-minutes."]}}